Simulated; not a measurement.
{"formula": "Ba8InSn2", "space_group": "C2/m", "property": "altermagnetism and spin splitting", "method": {"name": "r²SCAN", "program": "dft", "known_error": "Its classing of a given order agreed with a second analysis for all 137 antiferromagnets in our tests, so it is as sure as the calculated order and structure."}, "notes": ["The values leave out spin–orbit coupling."], "caution": "The crystal's structure or ground state is in some doubt; see the notes after the results.", "values": {"is_altermagnet": false, "largest_spin_moment_within_a_sphere_μB": 0.26}, "structure": {"cell": {"a": 21.767, "b": 5.974, "c": 8.241, "beta": 104.16}, "sites": [["Ba", "4i", 0.0936, 0, 0.4446], ["Ba", "4i", 0.1629, 0, 0.9537], ["Ba", "4i", 0.2931, 0, 0.6923], ["Ba", "4i", 0.4671, 0, 0.2065], ["In", "2a", 0, 0, 0], ["Sn", "4i", 0.307, 0, 0.2802]], "relaxed_in": "r²SCAN", "starting_structure": "a calculated one from the Alexandria database"}, "ground_state": {"method": "r²SCAN", "program": "dft", "energy_above_hull_meV_per_atom": 38, "magnetic_order": "antiferromagnetic"}, "notes_on_the_results": {"notes": ["In the calculated order, spins are opposed in all of the Ba1–In pairs at 3.73 Å and in none of the Ba1–Ba1 pairs at 4.39 Å. An element's sites are numbered as they come in the structure. The real crystal's pattern can be another.", "It isn't an altermagnet, since a translation takes one spin's atoms to the other's, which makes the two spins' bands the same at every k-point. None of the orders that were searched is one.", "The remaining notes are on the crystal's structure and ground state.", "DFT often gives a metal weak moments that the real one lacks, so this one's may not be real."]}}